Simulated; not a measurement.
{"formula": "SnNTe", "space_group": "P2_1/c", "property": "relaxed structure and formation energy", "method": {"name": "r²SCAN+rVV10", "program": "dft", "known_error": "On layered crystals in our tests, it missed measured formation enthalpies by 0.08 eV per atom and volumes by 1.9% on average. Its competing phases and elements may have used any of our builds. Put on one zero, their energies agreed within 0.13 meV per atom in nine of ten, but about one magnetic run in fifty ended in another state."}, "notes": ["The values with spin–orbit coupling rest on a further run, with no atom moved. All the others leave it out.", "The hull is built from a list of measured and predicted phases of these elements, in the same method. Most of those were relaxed by a learned potential and then loosely by DFT, which in a few left the potential's cell as it was.", "Our list of phases has no other structure of this formula, so none was compared.", "Without spin–orbit coupling, a narrow gap in r²SCAN+rVV10 of a compound of Sb, Te, Hg or Tl can be too wide as well as too narrow.", "With spin–orbit coupling a gap in r²SCAN+rVV10 is usually too narrow, so it needn't be nearer the real one than the gap without."], "structure": {"cell": {"a": 9.762, "b": 4.502, "c": 9.012, "beta": 102.69}, "sites": [["Sn", "4e", 0.1399, 0.2483, 0.4075], ["N", "4e", 0.4854, 0.0978, 0.9638], ["Te", "4e", 0.1641, 0.7505, 0.164]], "relaxed_in": "r²SCAN+rVV10", "before_relaxation": {"source": "a calculated one from the Alexandria database", "space_group": "P2_1/c", "cell": {"a": 10.907, "b": 4.557, "c": 9.117, "beta": 98.7}, "sites": [["Sn", "4e", 0.1245, 0.2497, 0.3962], ["N", "4e", 0.4716, 0.0827, 0.965], ["Te", "4e", 0.1471, 0.7499, 0.1515]]}}, "values": {"formation_energy_eV_per_atom": -0.127, "energy_above_hull_meV_per_atom": 77, "cohesive_energy_eV_per_atom": 3.72, "band_gap_eV": 0.74, "gap_is_direct": true, "least_direct_gap_eV": 0.74, "density_g_per_cm3": 4.48, "volume_Å3_per_atom": 32.2, "magnetic_order": "none", "formation_energy_with_spin_orbit_eV_per_atom": -0.118, "band_gap_with_spin_orbit_eV": 0.57, "least_direct_gap_with_spin_orbit_eV": 0.57, "dimensions_of_bonding": 2, "is_polar": false, "nearest_neighbours_Å": {"N–N": 1.1, "Sn–Te": 2.9}, "neighbours": {"Sn": "5 Te at 2.90 to 3.20 Å [SnTe₅ square pyramid]", "N": "1 N at 1.10 Å", "Te": "5 Sn at 2.90 to 3.20 Å"}, "shortest_distances_of_other_pairs_Å": {"Sn–N": 3.37}, "lowest_mixture_of_other_formulas": [{"formula": "SnTe", "space_group": "Fm-3m", "share_of_atoms": 0.667, "formation_energy_eV_per_atom": -0.283, "structure_is_from": "the Materials Project"}, {"formula": "N2", "space_group": "P4_2/mnm", "share_of_atoms": 0.333, "formation_energy_eV_per_atom": -0.047, "structure_is_from": "the Materials Project"}], "energy_above_that_mixture_meV_per_atom": 77}, "notes_on_the_results": {"notes": ["DFT reaches this structure both by itself and after a learned potential has taken the relaxation's first steps. No distortion of lower symmetry was looked for, except any that an order of spins or orbitals brings, so the crystal may be unstable against one.", "Through its 5 Te, Sn shares edges with 8 Sn, and corners with 4 Sn (Sn–Te–Sn 172°). That count leaves out N.", "The strongest bonds, judged by their lengths, form layers and separate N₂ groups, and the shortest contact between those is Sn–N at 3.37 Å.", "The formation energy is relative to grey Sn, N₂ molecules and trigonal Te.", "No moments survive from a start with parallel spins.", "The band gap is direct, at a point near k = (0.21, 0, −0.19). The conduction bands are as low at a point near k = (0.32, 0.05, −0.02), to within 0.01 eV. Here k is in the reciprocal axes of the conventional cell."]}, "run_times": {"relaxation_and_ground_state": ["The learned potential PET-MAD, first guess at the structure, which DFT may not use (12 atoms): 13 s on 4 vCPUs (AMD EPYC).", "r²SCAN+rVV10 single point, 3 runs (12 atoms): from 13 s (36 k-points) to 21 s (24 k-points, spin-polarised) on 4 vCPUs (AMD EPYC), summing to 55 s.", "r²SCAN+rVV10 relaxation, 6 runs (12 atoms): from 7 s (18 k-points, 3 steps) to 13 s (48 k-points, 5 steps) on 16 vCPUs (AMD EPYC), summing to 62 s.", "r²SCAN+rVV10 single point with band energies, 6 runs (12 atoms, 72 k-points): from 8 s (bands at 30 k-points) to 19 s (bands at 125 k-points) on 16 vCPUs (AMD EPYC), summing to 72 s.", "r²SCAN+rVV10+SOC single point with band energies, 2 runs (12 atoms, 36 k-points): 16 s (with a search for the band edges over many further k-points) and 17 s (bands at 16 k-points) on 16 vCPUs (AMD EPYC).", "Together these used 49 vCPU-minutes."]}}